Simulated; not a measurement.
{"formula": "SrIn2O4", "space_group": "Pnma", "property": "core-level shift in X-ray photoemission", "of": {"line": "O 1s", "reference": "IrO₂, in space group 136"}, "method": {"name": "r²SCAN without spin–orbit coupling, with a core electron taken out of one atom in a supercell of 84 atoms, and the valence electrons relaxed (ΔSCF). Our own script subtracts the reference crystal's result", "program": "VASP 6.6.1, with our DFT code and pydefect 0.10.1 for a charged supercell's images", "known_error": "In our tests on 16 lines of oxides with a gap, 11 shifts were 0.4 to 1.5 eV above the measured ones, by 1.1 on average, and the others, which were Ti's and those of the narrow-gap Bi₂O₂Se, were up to 0.8 below them."}, "notes": ["The hole leaves the supercell charged. The screening part includes a correction of +0.47 eV for its periodic images, with the electrons' permittivity of 4.1 to 4.3 that our DFT code gives in r²SCAN.", "Counted from the valence band's top, as the known error's measurements of such crystals are too, a shift tells as much of that top as of the atom's charge. Counted from the Fermi level, as most spectra are, the line would lie higher by up to that top's real distance from the conduction band. The top is r²SCAN's, whose error differs between kinds of state, so a small shift between two crystals with unlike tops may be the functional's.", "The sites of O are numbered as the structure lists them, and a value without a site is the mean over its atoms.", "A positive shift is a higher binding energy than the reference's. The initial-state part is from the level's depth in the ground state, and the screening part is positive where the hole is screened less well than in the reference. Satellites, vibrations and surfaces are left out.", "The level's depth is from the crystal's own cell, and the screening part from two runs of the supercell with the same settings, with the hole and without. There the hole's atom is a species of its own, and the others may have softer PAW files.", "The reference was calculated at its measured structure.", "The remaining notes are on the crystal's structure and ground state.", "The gap in r²SCAN is typically 20 to 30% too narrow, by our tests."], "values": {"binding_energy_from_the_valence_band_top_eV": 527.69, "binding_energy_shift_eV": -2.31, "initial_state_part_eV": -3.65, "screening_part_eV": 1.34, "binding_energy_from_the_valence_band_top_by_site_eV": {"O1": 527.63, "O2": 527.93, "O3": 527.54, "O4": 527.65}, "binding_energy_shift_by_site_eV": {"O1": -2.37, "O2": -2.07, "O3": -2.46, "O4": -2.35}, "initial_state_part_by_site_eV": {"O1": -3.72, "O2": -3.35, "O3": -3.8, "O4": -3.72}, "screening_part_by_site_eV": {"O1": 1.36, "O2": 1.28, "O3": 1.35, "O4": 1.37}, "counted_from": "the valence band's top", "reference_counted_from": "the Fermi level"}, "structure": {"cell": {"a": 9.85, "b": 3.276, "c": 11.531}, "sites": [["Sr", "4c", 0.2442, 0.25, 0.1526], ["In", "4c", 0.0695, 0.25, 0.3887], ["In", "4c", 0.0812, 0.25, 0.8939], ["O", "4c", 0.0805, 0.25, 0.5745], ["O", "4c", 0.2933, 0.25, 0.8334], ["O", "4c", 0.3792, 0.25, 0.5211], ["O", "4c", 0.4774, 0.25, 0.2828]], "relaxed_in": "r²SCAN", "starting_structure": "a measured one from the Crystallography Open Database"}, "ground_state": {"method": "r²SCAN", "program": "our DFT code", "energy_above_hull_meV_per_atom": 0, "magnetic_order": "none"}, "run_times": {"this_property": ["Our DFT code, r²SCAN DFPT permittivity and Born charges with their ground state (28 atoms, 60 k-points, 160-point k-mesh for the field's response in a reduced basis): 5.1 min on 16 vCPUs (Intel Xeon).", "pydefect, image-charge correction: 2 s on 4 vCPUs (Intel Xeon).", "Its runs, timed or not, include those on its reference."]}}